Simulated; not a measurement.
{"formula": "NaMgNiIO6", "space_group": "P312", "property": "effective masses", "method": {"name": "r²SCAN without spin–orbit coupling or phonons, as the bare bands' conductivity masses, averaged over each edge's carriers at 300 K", "program": "The DFT code and BoltzTraP2 26.3.1", "known_error": "We have no test on magnets or on bands as narrow as its holes', whose masses depend strongly on the functional, and whose real carriers often hop as small polarons."}, "notes": ["A carrier's mass is the harmonic mean over directions.", "The distance to the next band is the least at one k-point, among the states within 0.1 eV of the edge.", "The masses are averaged over magnetic domains.", "The moments are held in their order, which a real crystal may have lost at 300 K. Another order, even of nearly the same energy, can halve or double a heavy mass.", "Values are capped at 50 mₑ. A heavier mass is only rough, and the interpolation's noise can make it far too light.", "The magnetic cell is 4 times as large as the crystal's primitive cell. That folds the bands, so the next band can be the same one, brought from another wavevector.", "The remaining notes are on the crystal's structure and ground state.", "r²SCAN can choose the wrong magnetic order, or give one to a crystal that really has none."], "caution": "Some of these results are doubtful; see the notes after them.", "structure": {"cell": {"a": 5.195, "c": 5.269}, "sites": [["Na", "1a", 0, 0, 0], ["Mg", "1c", "1/3", "2/3", 0], ["Ni", "1f", "2/3", "1/3", 0.5], ["I", "1d", "1/3", "2/3", 0.5], ["O", "6l", 0.0315, 0.3929, 0.282]], "relaxed_in": "r²SCAN", "starting_structure": "a calculated one from the Materials Project"}, "values": {"electron_mass_mₑ": 0.58, "electron_masses_by_direction_mₑ": {"in the ab plane": 0.66, "along c": 0.46}, "electron_density_of_states_mass_mₑ": 0.57, "effective_density_of_conduction_states_at_300_K_per_cm3": 1.1e+19, "distance_to_the_next_conduction_band_of_its_spin_eV": 0.87, "hole_mass_mₑ": 16, "hole_masses_by_direction_mₑ": {"in the ab plane": 11, "along c": "over 50"}, "hole_density_of_states_mass_mₑ": 15, "effective_density_of_valence_states_at_300_K_per_cm3": 1.5e+21, "distance_to_the_next_valence_band_of_its_spin_eV": 0.0}, "ground_state": {"method": "r²SCAN", "program": "dft", "energy_above_hull_meV_per_atom": 143, "magnetic_order": "antiferromagnetic"}, "notes_on_the_results": {"notes": ["Holes: 11.3 mₑ in the ab plane and 150 along c, with a harmonic mean of 16.3. Their density-of-states mass, with all bands and valleys, is 15.4 mₑ. At the edge's own wavevector, the next band of its spin lies 0.06 eV lower. Among the states within 0.1 eV of the edge, that vertical distance falls to zero.", "The gap of these bands, 2.19 eV, is well under HSE06's, 3.80, but HSE06 can overstate the gaps of such compounds, so either may be the nearer.", "The remaining notes are on the crystal's structure and ground state.", "Another structure of this formula, one from the Materials Project in space group R3, lies 120 meV per atom below the crystal.", "Without a U, the gap in r²SCAN of a compound with moments on an open d shell can be several times too narrow."]}, "run_times": {"this_property": ["r²SCAN single point with band energies, 5 runs (40 atoms, 128 k-points, spin-polarised): from 1.7 min (bands at 42 k-points) to 9.7 min (bands at 320 k-points) on 16 vCPUs, summing to 23 min.", "BoltzTraP2, band interpolation and Boltzmann transport (40 atoms, 22 bands, 354 irreducible k-points): 7 s on 4 vCPUs (AMD EPYC).", "Together these used 6.1 vCPU-hours."]}}